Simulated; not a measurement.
{"formula": "RbHg2NpBr8", "space_group": "P-1", "property": "magnetic ground state among collinear orders", "method": {"name": "r²SCAN+rVV10", "program": "dft", "known_error": "On compounds of Ce, Yb and the actinides in our tests, it told rightly whether a magnet has a net moment or is an antiferromagnet in 29 of 41, and gave moments to 30 of 43 that have no magnetic order."}, "notes": ["The moments are spins alone, and a site's is that within a sphere whose radius is about 0.4 of its atom's shortest bond.", "The values with spin–orbit coupling rest on a further run, with no atom moved and the spins started along c. All the others leave it out. A small change in an actinide's spin doesn't show that the coupling matters little.", "A partly filled 5f shell has several states in r²SCAN, and a calculation can end in one that is up to 0.1 eV per atom above the lowest, with another gap and another ranking of the magnetic orders.", "The moments on neptunium are the spins alone, without the orbital moment, which opposes the spin and is usually as large or larger. The real moments on neptunium, and their order, may be quite different, or they may vanish.", "r²SCAN puts the filled 5f levels of neptunium too high and the empty ones too low, so the real gap may be much wider than r²SCAN's, as it was by 1.5 to 2 eV in our tests of three dioxides.", "The ground state's two gaps alone don't show whether spin–orbit coupling has inverted the bands.", "With spin–orbit coupling a gap in r²SCAN+rVV10 is usually too narrow, unless the bands are inverted, so it needn't be nearer the real one than the gap without."], "caution": "Some of these results are doubtful; see the notes after them.", "values": {"magnetic_order": "ferromagnetic", "kind_of_order_is_decided_in_this_method": false, "net_moment_μB_per_formula_unit": 4.0, "magnetisation_T": 0.11, "site_moments_μB": {"Np": 3.75}, "with_spin_orbit": {"sizes_of_spin_moments_μB": {"Np": 3.62}, "net_spin_moment_μB_per_formula_unit": 3.88}, "without_it_on_the_same_k_points": {"sizes_of_spin_moments_μB": {"Np": 3.75}, "net_spin_moment_μB_per_formula_unit": 4.0}, "list_of_orders": [{"order": "spins opposed in none of the Np–Np pairs at 6.62 Å, all at 7.09 Å and none at 9.68 Å", "energy_meV_per_magnetic_atom": -0.7}, {"order": "parallel spins", "energy_meV_per_magnetic_atom": 0}, {"order": "spins opposed in all of the Np–Np pairs at 6.62 Å, all at 7.09 Å and none at 9.68 Å", "energy_meV_per_magnetic_atom": 0.0}, {"order": "spins opposed in none of the Np–Np pairs at 6.62 Å, none at 7.09 Å and all at 9.68 Å", "energy_meV_per_magnetic_atom": 0.3}]}, "structure": {"cell": {"a": 6.619, "b": 7.093, "c": 10.184, "alpha": 114.64, "beta": 93.24, "gamma": 101.33}, "sites": [["Rb", "1a", 0, 0, 0], ["Hg", "2i", 0.477, 0.2425, 0.7974], ["Np", "1b", 0, 0, 0.5], ["Br", "2i", 0.0778, 0.7103, 0.2155], ["Br", "2i", 0.1747, 0.8127, 0.6668], ["Br", "2i", 0.4116, 0.2879, 0.5621], ["Br", "2i", 0.5141, 0.2772, 0.055]], "relaxed_in": "r²SCAN+rVV10", "starting_structure": "a calculated one from the Alexandria database"}, "ground_state": {"method": "r²SCAN+rVV10", "program": "dft", "energy_above_hull_meV_per_atom": 77}, "notes_on_the_results": {"notes": ["By their coarse meshes of k-points, the list's energies can be several meV off.", "The crystal's relaxation moved far from the starting structure.", "The magnetic order is undecided, since the lowest states are too close to rank with confidence. One of them has opposed spins and no net moment, and the values are for another.", "This is the lowest state found from 12 collinear starts. The list's distances and energies, per Np, are from rougher runs with fewer k-points, on the structure relaxed from parallel spins. With the full k-points, and relaxed only where that promised a gain, the best other state lies within 0.1 meV per Np of it. The list leaves out further states, from +0.8 up."]}}